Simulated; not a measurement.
{"property": "hyperfine couplings of a paramagnetic defect, as ESR and ENDOR would see them", "host": "diamond", "formula": "C", "defect": "Mn on a site of C", "symbol": "Mn_C", "charge": 1, "spin_S": "1", "method": "Every coupling is calculated by DFT, and not measured, in the plane-wave PAW program VASP 6.6.1 (a patched build), with the tensors as in Szász, Hornos, Marsman and Gali (Phys. Rev. B 88, 075202). Each is under its method's name: the screened hybrid HSE06; DD-PBE0, an unscreened hybrid with a share of 1/ε∞ = 0.173 of exact exchange (with ε∞ from r²SCAN in our DFT code); the meta-GGA r²SCAN; or the GGA PBEsol. With less exact exchange a trapped carrier tends to spread further. The cell has 216 sites, on r²SCAN's lattice from our DFT code, with the Γ point alone, a cutoff of 400 eV and the PAW files C and Mn_pv. The starting structure and the spin came from an earlier search over sites, shapes and spins, in r²SCAN and HSE06 in our DFT code. That state was first relaxed more tightly in HSE06 in that program. HSE06 relaxed it at that spin, aiming at forces under 0.05 eV/Å. Each method was then made self-consistent at that one structure and spin, from HSE06's orbitals. The contact term includes VASP's perturbative term for the core's polarisation at C and Mn, which VASP finds with a GGA's potential in every method. No zero-field splitting is given, since this method can't give one for spins on heavier atoms or on separate anions. The calculation is scalar-relativistic, with no spin–orbit coupling, and so has no g shift and no orbital term. It has no vibrations either. Nuclear spins, moments and abundances are from EasySpin's table, after Stone (IAEA INDC(NDS)-0658 and 0650).", "lab_check": "For transition-metal guests' own nuclei, the method missed its check against 28 measured couplings: HSE06's median error in a coupling's size was 39%, with 8 within 30%. DD-PBE0's was 39%, r²SCAN's 51% and PBEsol's 48%. Even the 16 d³ and d⁵ ions of V to Fe, which have little orbital moment, were all too small in size in HSE06, by 30 to 57%. The 5 d⁷ and d⁸ ions of Co, Ni and Cu, whose orbital term is left out, were all too large, by 15 to 216%. For nuclei other than transition-metal guests' own, the method passed its check against 73 measured couplings of 45 centres: HSE06's median error in a coupling's size was 7%, with 65 within 30%. DD-PBE0's was 7%, r²SCAN's 10% and PBEsol's 19%. HSE06's median error in 16 measured quadrupole couplings' sizes was 8%, and 58 of 71 centres had the point group of their source's model. Signs weren't checked, and many of the measured values were read from abstracts or from others' tables. Another 8 measured centres have no finished calculation.", "known_error": "In tests in HSE06 on a few centres, the largest coupling of the atom with the most spin changed by up to 7% in a cell twice as large (5 centres, in SiC, AlN, Si₃N₄ and HfO₂), by up to 3% with a higher cutoff and finer grids (9 centres), and by under 1% when relaxed further (10). In the first two of those tests, weaker couplings changed by up to 11% and 6%. All of those were at the Γ point. For five more centres in smaller cells of InGaZnO₄, In₂O₃ and ZnO, three of them at a mean-value point, the higher cutoff and finer grids changed none by over 4%. In narrower gaps the spin reaches further, and the errors are larger: for Se⁺ in Si, in PBEsol, 512 sites on a mesh changed the nearest Si's coupling by about 20%, and a weaker one by over a factor of two. Each PAW file was tested on a few small radicals or free ions, against all-electron X2C in PySCF in the same functional, with the coupling's operator by our own code. Each isotope below has VASP's error in a for the worst test with s-like spin, and for the worst with pure p or d spin, whose a comes from polarisation alone, where there was such a test. Those errors are percentages of the all-electron HSE06 value, and a positive one lies on the side away from zero. With p or d spin, much of r²SCAN's and PBEsol's difference from HSE06 in a is this error in the core's treatment, so b and the atoms' spins compare the functionals more fairly. The field gradients weren't tested in that way. Quadrupole couplings of B, Zn, Ga, Ge and In may be somewhat off. Searching 47 defects again, with three times the random moves, found a state that was over 0.1 eV lower at 5 of their 154 stable charges (3%), all in oxides.", "definitions": "Couplings are for H = S·A·I, with the state's whole spin S, and include the sign of the isotope's magnetic moment. The isotropic part a is the contact term. The axial part b is half of the dipolar principal value of largest size, so an axial tensor has a + 2b along its axis and a − b across it. At g = 2, 28.0 MHz splits a line by 1 mT. Vzz is the electric field gradient's principal value of largest size, and η is |Vxx − Vyy|/|Vzz|. In the methods other than HSE06, b and Vzz are from the principal values whose axes lie nearest to HSE06's. An atom's spin is the net spin, in electrons, of all the space that is nearer to it than to any other atom, so a vacancy's is shared among its neighbours. The parts by angular momentum are those within its PAW sphere, which misses much of a diffuse orbital and can take in some of a neighbour's. Places are in Å from the defect's middle. They and the axes are in the Cartesian frame of the primitive cell below. A small v is a vacancy.", "notes": ["Spin lies in the d shell of Mn. Except in high-spin d⁵ and octahedral d³, the missing orbital term can change its couplings by up to a factor of three, or even their sign.", "A list of an atom's neighbours stops at twelve, so more can lie within its range of lengths."], "structure_in_HSE06": {"in_words": "One Mn lies on a 4-fold site of C, with 12 C at 1.77 to 2.56 Å.", "atoms_as_element_x_y_z_spin": ["Mn 0.00 0.00 0.00 2.26", "C 1.02 -1.02 -1.02 -0.08", "C -1.02 -1.02 1.02 -0.08", "C -1.02 1.02 -1.02 -0.08", "C 1.02 1.02 1.02 -0.08"]}, "spin_on_all_atoms_by_element": {"HSE06": {"C": -0.26, "Mn": 2.26}, "DD-PBE0": {"C": -0.15, "Mn": 2.15}, "r²SCAN": {"C": -0.06, "Mn": 2.06}, "PBEsol": {"C": 0.05, "Mn": 1.94}}, "isotopes": {"⁵⁵Mn": {"I": "5/2", "γ/2π_MHz/T": 10.529, "Q_barn": 0.33, "natural_abundance_percent": 100.0, "tests_on_radicals": {"with pure d spin": {"all_electron_a_in_HSE06_MHz": -291, "VASP's_error_percent": {"HSE06": -9, "r²SCAN": 13, "PBEsol": 0}}}}, "¹³C": {"I": "1/2", "γ/2π_MHz/T": 10.708, "natural_abundance_percent": 1.07, "tests_on_radicals": {"with s-like spin": {"all_electron_a_in_HSE06_MHz": 288, "VASP's_error_percent": {"HSE06": 1, "r²SCAN": 9, "PBEsol": 5}}, "with pure p spin": {"all_electron_a_in_HSE06_MHz": 83.2, "VASP's_error_percent": {"HSE06": 5, "r²SCAN": 40, "PBEsol": 19}}, "VASP's_error_in_b_in_HSE06_percent": 3}}}, "about_the_shells": "No symmetry was imposed on the runs. The approximate point group has those of the crystal's operations that keep the nearby atoms within 0.07 Å (0.2 Å in a flexible network, if its bonds match), and the main spins and their couplings within 15%, in HSE06 or on a mesh if one was run. Spins and tensors are averaged over it, since the supercell and its k-point often have less symmetry than the defect. Where they split like nuclei by more than that, the group found is too low. A shell is the nuclei of one element that lie about as far from the defect's middle and whose principal values match within about 5% of the largest, by symmetry or by chance. Its values are their mean, and its place, neighbours and axis are those of one of them. Only the defect's own atoms, those with the most spin and the most strongly coupled are given, and none that lies nearly as close to the defect's image in the next cell. The values are for one frozen structure, whose spin can be gathered on fewer atoms than ESR finds. A real centre that hops or tunnels between like distortions shows their average, and one on another of the host's sites may differ.", "approximate_point_group": "Td", "shells": [{"nucleus": "⁵⁵Mn", "count": 1, "role": "the defect's own and the one with the most spin in HSE06", "place_Å": "0.00 0.00 0.00", "neighbours": "12 C at 1.77 to 2.56 Å", "spin_on_each_atom": {"HSE06": 2.262, "DD-PBE0": 2.147, "r²SCAN": 2.058, "PBEsol": 1.943}, "spin_in_its_sphere_in_HSE06": {"s": 0.019, "p": -0.033, "d": 2.242}, "isotropic_a_MHz": {"HSE06": -17.5, "DD-PBE0": -24.8, "r²SCAN": 20.5, "PBEsol": -38.9}, "core's_part_of_a_in_HSE06_MHz": -273, "axial_b_MHz": {"HSE06": 0.0, "DD-PBE0": 0.0, "r²SCAN": 0.0, "PBEsol": 0.0}, "principal_values_in_HSE06_MHz": [-17.5, -17.5, -17.5], "quadrupole_coupling_eQVzz/h_MHz": {"HSE06": 0.0, "DD-PBE0": 0.0, "r²SCAN": 0.0, "PBEsol": 0.0}}, {"nucleus": "¹³C", "count": 4, "place_Å": "-1.02 1.02 -1.02", "from_the_nearest_atom_with_the_most_spin_Å": 1.77, "neighbours": "3 C at 1.51 Å and 1 Mn at 1.77 Å", "spin_on_each_atom": {"HSE06": -0.08, "DD-PBE0": -0.059, "r²SCAN": -0.045, "PBEsol": -0.025}, "spin_in_its_sphere_in_HSE06": {"s": -0.009, "p": -0.075}, "isotropic_a_MHz": {"HSE06": -23.0, "DD-PBE0": -19.1, "r²SCAN": -18.2, "PBEsol": -13.3}, "core's_part_of_a_in_HSE06_MHz": 7.85, "axial_b_MHz": {"HSE06": -2.78, "DD-PBE0": -1.76, "r²SCAN": -1.04, "PBEsol": -0.4}, "principal_values_in_HSE06_MHz": [-28.5, -20.2, -20.2], "axis_of_b_in_HSE06": "-0.58 0.58 -0.58"}, {"nucleus": "¹³C", "count": 12, "place_Å": "-1.81 0.00 -1.81", "from_the_nearest_atom_with_the_most_spin_Å": 2.56, "neighbours": "4 C at 1.51 to 1.55 Å", "spin_on_each_atom": {"HSE06": 0.013, "DD-PBE0": 0.014, "r²SCAN": 0.016, "PBEsol": 0.016}, "spin_in_its_sphere_in_HSE06": {"s": 0.003, "p": 0.009}, "isotropic_a_MHz": {"HSE06": 10.9, "DD-PBE0": 10.7, "r²SCAN": 12.0, "PBEsol": 11.3}, "core's_part_of_a_in_HSE06_MHz": -0.69, "axial_b_MHz": {"HSE06": 1.71, "DD-PBE0": 1.72, "r²SCAN": 1.78, "PBEsol": 1.8}, "principal_values_in_HSE06_MHz": [14.3, 9.18, 9.16], "axis_of_b_in_HSE06": "0.69 0.19 0.69"}, {"nucleus": "¹³C", "count": 12, "place_Å": "-2.68 0.89 0.89", "from_the_nearest_atom_with_the_most_spin_Å": 2.96, "neighbours": "4 C at 1.54 to 1.55 Å", "spin_on_each_atom": {"HSE06": -0.002, "DD-PBE0": -0.002, "r²SCAN": -0.002, "PBEsol": -0.001}, "spin_in_its_sphere_in_HSE06": {"p": -0.002}, "isotropic_a_MHz": {"HSE06": -1.09, "DD-PBE0": -0.96, "r²SCAN": -1.2, "PBEsol": -0.82}, "core's_part_of_a_in_HSE06_MHz": 0.19, "axial_b_MHz": {"HSE06": 0.89, "DD-PBE0": 0.85, "r²SCAN": 0.83, "PBEsol": 0.8}, "principal_values_in_HSE06_MHz": [-2.15, -1.8, 0.69], "axis_of_b_in_HSE06": "0.91 -0.30 -0.30"}, {"nucleus": "¹³C", "count": 12, "place_Å": "-2.70 0.90 -2.70", "from_the_nearest_atom_with_the_most_spin_Å": 3.92, "neighbours": "4 C at 1.53 to 1.54 Å", "spin_on_each_atom": {"HSE06": -0.005, "DD-PBE0": -0.003, "r²SCAN": -0.003, "PBEsol": -0.001}, "spin_in_its_sphere_in_HSE06": {"p": -0.003}, "isotropic_a_MHz": {"HSE06": -1.29, "DD-PBE0": -0.8, "r²SCAN": -0.63, "PBEsol": -0.02}, "core's_part_of_a_in_HSE06_MHz": 0.36, "axial_b_MHz": {"HSE06": -0.16, "DD-PBE0": -0.15, "r²SCAN": -0.16, "PBEsol": -0.18}, "principal_values_in_HSE06_MHz": [-1.62, -1.24, -1.01], "axis_of_b_in_HSE06": "-0.23 0.95 -0.23"}, {"nucleus": "¹³C", "count": 6, "place_Å": "-3.57 0.00 0.00", "from_the_nearest_atom_with_the_most_spin_Å": 3.57, "neighbours": "4 C at 1.54 Å", "spin_on_each_atom": {"HSE06": 0.0, "DD-PBE0": 0.0, "r²SCAN": 0.0, "PBEsol": 0.0}, "isotropic_a_MHz": {"HSE06": 0.28, "DD-PBE0": 0.23, "r²SCAN": 0.27, "PBEsol": 0.13}, "core's_part_of_a_in_HSE06_MHz": -0.03, "axial_b_MHz": {"HSE06": 0.51, "DD-PBE0": 0.5, "r²SCAN": 0.49, "PBEsol": 0.48}, "principal_values_in_HSE06_MHz": [1.3, -0.26, -0.21], "axis_of_b_in_HSE06": "1.00 0.00 0.00"}], "agreement_between_methods": {"about": "Each is against HSE06. The overlap is 1 − Σ|s − s′|/Σ(|s| + |s′|) over all atoms, and is 1 where their spins are the same. The counts and the mean are over the shells above that have a principal value of 5 MHz or more in HSE06, and the mean is of the changes' sizes, in the principal value whose axis lies nearest to that of HSE06's largest.", "DD-PBE0": {"overlap_of_the_atoms'_spins": 0.96, "shells_with_the_same_sign_of_a": "3 of 3", "same_strongest_shell": false, "mean_change_in_the_largest_principal_value_percent": 21}, "r²SCAN": {"overlap_of_the_atoms'_spins": 0.92, "shells_with_the_same_sign_of_a": "2 of 3", "same_strongest_shell": false, "mean_change_in_the_largest_principal_value_percent": 85}, "PBEsol": {"overlap_of_the_atoms'_spins": 0.87, "shells_with_the_same_sign_of_a": "3 of 3", "same_strongest_shell": false, "mean_change_in_the_largest_principal_value_percent": 59}}, "host_crystal": {"space_group": "Fd-3m", "primitive_cell_Å": ["0.0000 1.7799 -1.7799", "-1.7799 -1.7799 0.0000", "0.0000 1.7799 1.7799"], "supercell_matrix": [[-3, 0, 3], [-3, 0, -3], [-3, -6, -3]], "nearest_image_Å": 10.7}, "run_times": ["a rough start in PBEsol or PBEsol+U, an HSE06 relaxation, and the couplings in HSE06 and then in the three other methods, in VASP (216 atoms): 2,014 s on 16 vCPUs (Intel Xeon)."]}